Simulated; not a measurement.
{"formula": "AgFeO2", "space_group": "P6_3/mmc", "property": "refractive index and optical absorption", "method": {"name": "r²SCAN+U by independent particles, moved to HSE06's gap, without excitons, local fields, phonons or spin–orbit coupling", "program": "dft", "known_error": "We have no test on magnets, and in our tests on 54 other crystals with direct gaps over 1.2 eV, it missed the refractive index measured below the gap by 3% on average."}, "notes": ["In a magnet one shift for all transitions is crude, and those within an ion's own shell, which colour many such crystals, are missing. Its magnetic order, with its orbitals, has less symmetry than the given structure, and so adds to any difference between polarisations. Domains, or warmth, would average that part out.", "The onsets share the error of HSE06's gap. In our tests on 44 magnetic insulators of 3d metals, HSE06 missed the measured gap, mostly an edge of absorption, by 0.7 eV on average, and was usually too wide.", "The remaining notes are on the crystal's structure and ground state.", "In our tests on oxides, the gap in r²SCAN with a U missed measured ones by 0.5 eV on average, and was about as often too wide as too narrow.", "r²SCAN+U can choose the wrong magnetic order, or give one to a crystal that really has none."], "caution": "Some of these results are doubtful; see the notes after them.", "structure": {"cell": {"a": 3.043, "c": 12.448}, "sites": [["Ag", "2c", "1/3", "2/3", 0.25], ["Fe", "2a", 0, 0, 0], ["O", "4f", "1/3", "2/3", 0.0823]], "relaxed_in": "r²SCAN+U (U = 2.5 eV on Fe)", "starting_structure": "a calculated one from the Materials Project"}, "values": {"refractive_index_at_long_wavelengths": 2.47, "electronic_permittivity": 6.08, "refractive_index_at_589_nm": 2.66, "refractive_index_at_589_nm_by_polarisation": {"across c": 2.71, "along c": 2.57}, "birefringence_at_long_wavelengths": 0.104, "birefringence_at_589_nm": 0.147, "abbe_number": null, "onset_of_direct_absorption_at_1_per_μm_eV": 2.82, "onset_above_band_gap_eV": 0.27, "onset_of_direct_absorption_at_10_per_μm_eV": 2.91, "direct_absorption_at_589_nm_per_μm": 0, "efficiency_of_an_ideal_solar_cell_0.5_μm_thick_by_direct_absorption_percent": 6.6}, "ground_state": {"method": "r²SCAN+U", "program": "dft", "energy_above_hull_meV_per_atom": 0, "magnetic_order": "antiferromagnetic"}, "notes_on_the_results": {"notes": ["Every transition is moved up by 0.89 eV, which makes the least direct gap 2.58 eV, as in HSE06. The band gap in HSE06 is 2.55 eV, and without phonons nothing is absorbed between the two.", "The transition across r²SCAN+U's least direct gap is forbidden or nearly so: its Kane energy 2|p|²/m is under 0.01 eV. The first transition at that point whose mean Kane energy is 1 eV or more lies 1.54 eV higher.", "Some polarisation reaches 1 per μm at 2.77 eV, and at 2.86 eV all of them do, a spread of 0.08 eV.", "Up to 10 eV, the mean ε₂, smoothed, has a peak of 10 at 5.1 eV.", "The mean index rises by 0.2145 from 656 to 486 nm, for an Abbe number of 7.8, which doesn't count, since the crystal absorbs at or near those wavelengths.", "Sunlight (AM1.5G) offers 5.6 mA/cm² above the band gap of 2.55 eV, of which a film 500 nm thick on a mirror, with no reflection at its front, absorbs 3.2. With only the radiative loss of a perfect absorber with that gap, a film's efficiency would be 6.6%.", "The order of its spins splits polarisations that the given structure makes alike, so the spread of the onsets is unsure, and the birefringence may owe something to that order.", "The remaining notes are on the crystal's structure and ground state.", "In its magnetic order, a distortion strains the crystal by up to 0.2%, which is averaged out in the structure that is given."]}, "run_times": {"this_property": ["HSE06 single point with band energies (32 atoms, 24 k-points, bands at 9 k-points, spin-polarised): 1.9 min on 32 vCPUs (AMD EPYC).", "r²SCAN+U single point with independent-particle optics, 2 runs (32 atoms, 108 k-points, spin-polarised): 45 s (1 k-point for the optics, 84 empty bands) and 46 min (129 empty bands) on 16 vCPUs (AMD EPYC).", "Together these used 13 vCPU-hours."]}}